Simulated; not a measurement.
{"material": "amorphous In₇₉Si₂₁ oxide", "family": "amorphous oxide semiconductors", "design": {"base": "In", "second": "Si", "second_percent": 21, "third": null, "third_percent": 0, "fourth": null, "fourth_percent": 0}, "nominal_atomic_percent": {"In": 30.33, "O": 61.61, "Si": 8.06}, "method": "One cell of this glass, which learned potentials quenched from the melt and DFT then relaxed. One cell's values scatter about the glass's. Springs kept the hot anions from pairing. So fast a quench leaves more disorder than a real glass has, and the composition may really crystallise or unmix. VASP then calculated the cells in r²SCAN+rVV10 at one k-point, without spin. A cell counts as relaxed if no force is over 0.15 eV/Å. A learned potential proposes how the ions follow a strain or a field, and directions in which it slides are pinned. That can leave one cell's modulus a fifth too high. The moduli are Voigt's averages, an upper bound. Neighbours are counted within 1.32 times the cation's usual distance to its three nearest anions, and their means are over the cations. The mean bond length averages each kind of bond's median. The formation energy is from the elements' crystals and molecules, whose runs had their own cutoff and k-meshes, with no correction. The electrons' responses are plain r²SCAN's. ε∞ is from our DFT code, by perturbation theory on a 3×3×3 mesh, with the cells as VASP had relaxed them. The ions' part of κ is VASP's, with Born charges from a finite field at one k-point. The spectrum is VASP's, of independent electrons on a 3×3×3 mesh, with the empty bands raised by HSE06's shift. Tauc's line is fitted where α is 30,000 to 200,000 per cm, and no gap is given where it ends well below the cells' lowest transitions. The index is at 633 nm, from our DFT code's ε∞, with that spectrum's dispersion.", "check_against_measurements": {"summary": "Against measurements on dense films and bulk glasses of oxides and oxynitrides, this method's mean error, and its root-mean-square error in a change, were: density 1% low and 5% (45 cases); Young's modulus 18% low and 21% (29 cases); index 1% high and 3% (34 cases); dielectric constant κ 3% low and 37% (76 cases); Tauc gap 13% low and 23% (31 cases, and 1 with no value). Over amorphous materials of all sorts, they were 1% high and 2% for 50 bond lengths, and 1% high and 13% for 53 coordination numbers. No formation energy or thermal conductivity was compared. Those cases had ε∞ from VASP's finite field at one k-point, so the index and κ with our DFT code's ε∞ haven't been compared with measurements.", "properties": {"density": {"bar": "met", "least_change_taken_as_resolved": "12%"}, "Young's modulus": {"bar": "missed, with an error in a change of 21% (23% among films), against a bar of 11% and 64% for predicting no change", "least_change_taken_as_resolved": "26%"}, "refractive index": {"bar": "missed, with an error in a change of 4.1% among films, against a bar of 3.5% and 19% for predicting no change", "least_change_taken_as_resolved": "7%"}, "dielectric constant κ": {"bar": "missed, with an error in a change of 37% (45% among films), against a bar of 15% and 90% for predicting no change", "least_change_taken_as_resolved": "57%"}, "mean bond length": {"bar": "missed, with an error in a change of 2.7% among films, against a bar of 2% and 22% for predicting no change", "least_change_taken_as_resolved": "4%"}, "mean coordination number": {"bar": "missed, with an error in a change of 13% (15% among films), against a bar of 10% and 69% for predicting no change", "least_change_taken_as_resolved": "17%"}}}, "atoms_in_the_cell": {"In": 30, "O": 61, "Si": 8}, "density_g_per_cm3": 5.848, "youngs_modulus_gpa": 90.371, "mean_coordination": 5.237, "mean_bond_length_angstrom": 2.063, "formation_energy_ev_per_atom": -2.053, "static_dielectric_constant": 13.859, "refractive_index": 2.009, "bulk_modulus_gpa": 93.235, "shear_modulus_gpa": 33.76, "electronic_dielectric_constant": 3.858, "hse06_gap_between_levels_at_gamma_ev": 2.606, "failures": [], "structure_from_the_learned_potential": {"cubic_cell_side_angstrom": 10.993, "positions_angstrom": {"In": [[2.846, 1.189, 5.924], [0.516, 9.208, 5.216], [0.507, 10.925, 8.14], [5.571, 10.765, 8.266], [4.38, 5.393, 3.706], [3.837, 3.322, 1.282], [0.052, 1.13, 0.649], [5.795, 10.154, 1.233], [7.212, 1.669, 10.913], [8.44, 10.483, 3.1], [8.823, 10.263, 9.438], [7.06, 4.647, 1.595], [3.202, 8.729, 2.888], [6.706, 5.146, 6.38], [8.359, 1.79, 6.24], [2.6, 9.598, 10.58], [3.096, 1.674, 9.392], [0.285, 1.205, 4.103], [4.857, 6.904, 0.452], [0.361, 3.219, 7.107], [8.23, 9.586, 6.291], [5.495, 4.281, 9.455], [8.782, 6.958, 4.127], [9.134, 4.154, 9.251], [7.9, 7.088, 9.291], [1.284, 4.52, 4.195], [10.375, 6.465, 6.797], [0.204, 7.414, 10.099], [6.18, 1.994, 3.643], [5.596, 8.594, 4.876]], "O": [[7.667, 8.783, 4.378], [9.752, 7.972, 2.362], [9.786, 8.153, 5.754], [2.778, 10.331, 1.594], [1.466, 10.629, 6.315], [9.855, 6.193, 8.789], [3.42, 8.426, 5.023], [1.335, 0.356, 10.126], [10.455, 10.438, 1.87], [0.211, 3.652, 9.404], [6.635, 1.506, 7.51], [2.079, 5.352, 8.599], [6.748, 3.169, 5.658], [1.092, 8.666, 3.278], [0.962, 8.554, 0.711], [7.21, 5.269, 8.529], [7.847, 8.808, 8.274], [5.059, 9.671, 3.167], [10.066, 10.597, 4.534], [7.882, 6.428, 2.31], [10.664, 9.25, 9.047], [2.265, 7.847, 9.38], [2.678, 3.544, 10.397], [8.07, 3.371, 2.862], [6.952, 7.058, 0.176], [4.354, 1.426, 2.23], [0.506, 4.957, 6.123], [2.766, 5.875, 4.96], [3.67, 7.006, 7.21], [7.788, 3.708, 10.778], [5.762, 6.412, 4.974], [4.434, 6.23, 9.49], [4.211, 1.558, 7.539], [3.764, 10.685, 9.254], [5.134, 3.93, 7.389], [1.272, 7.603, 6.35], [9.332, 3.095, 7.539], [9.277, 1.049, 10.496], [5.13, 2.373, 10.374], [1.414, 2.608, 5.226], [7.52, 0.657, 4.605], [4.065, 6.942, 2.352], [6.068, 9.738, 6.537], [10.427, 2.232, 2.424], [10.34, 4.785, 3.381], [8.572, 5.805, 5.806], [6.765, 10.764, 10.081], [7.641, 9.159, 1.588], [9.317, 0.106, 7.374], [2.805, 4.263, 2.829], [2.293, 0.482, 3.831], [4.707, 1.932, 5.237], [1.587, 1.757, 7.831], [5.522, 3.849, 2.86], [4.503, 8.892, 0.249], [0.986, 5.671, 10.975], [7.005, 0.815, 1.861], [1.928, 1.792, 1.47], [5.235, 4.832, 0.519], [9.235, 7.735, 10.903], [9.741, 2.603, 4.819]], "Si": [[9.59, 3.339, 3.352], [8.248, 7.678, 1.228], [2.861, 0.782, 2.326], [1.459, 4.565, 9.936], [2.765, 7.199, 5.883], [5.47, 2.425, 6.68], [3.095, 6.639, 8.678], [0.07, 8.92, 2.007]]}}, "structure_relaxed_by_dft": {"cubic_cell_side_angstrom": 10.967, "positions_angstrom": {"In": [[2.838, 1.182, 5.896], [0.547, 9.224, 5.221], [0.497, 10.93, 8.131], [5.566, 10.734, 8.245], [4.362, 5.371, 3.702], [3.818, 3.303, 1.298], [0.054, 1.212, 0.603], [5.758, 10.146, 1.224], [7.208, 1.646, 10.881], [8.421, 10.446, 3.101], [8.815, 10.179, 9.458], [7.024, 4.651, 1.585], [3.185, 8.697, 2.87], [6.676, 5.136, 6.369], [8.363, 1.782, 6.22], [2.583, 9.569, 10.527], [3.1, 1.665, 9.361], [0.286, 1.237, 3.998], [4.835, 6.878, 0.433], [0.385, 3.233, 7.065], [8.218, 9.566, 6.271], [5.467, 4.238, 9.432], [8.794, 6.923, 4.114], [9.115, 4.105, 9.242], [7.868, 7.041, 9.254], [1.258, 4.535, 4.171], [10.345, 6.485, 6.805], [0.195, 7.388, 10.09], [6.174, 1.984, 3.631], [5.592, 8.567, 4.844]], "O": [[7.657, 8.748, 4.356], [9.72, 7.998, 2.342], [9.784, 8.158, 5.719], [2.77, 10.299, 1.567], [1.548, 10.558, 6.379], [9.838, 6.151, 8.797], [3.416, 8.397, 5.007], [1.344, 0.384, 10.101], [10.452, 10.472, 1.86], [0.192, 3.573, 9.487], [6.634, 1.504, 7.501], [2.027, 5.295, 8.587], [6.743, 3.159, 5.643], [1.085, 8.662, 3.276], [0.963, 8.541, 0.709], [7.194, 5.208, 8.522], [7.851, 8.761, 8.238], [5.035, 9.655, 3.153], [10.071, 10.612, 4.524], [7.884, 6.416, 2.297], [10.673, 9.227, 9.035], [2.248, 7.792, 9.358], [2.684, 3.528, 10.39], [8.019, 3.391, 2.87], [6.934, 7.019, 0.175], [4.354, 1.401, 2.226], [0.471, 4.968, 6.086], [2.75, 5.85, 4.952], [3.658, 6.942, 7.195], [7.779, 3.677, 10.776], [5.741, 6.393, 4.96], [4.403, 6.166, 9.465], [4.21, 1.547, 7.513], [3.763, 10.648, 9.227], [5.108, 3.918, 7.362], [1.271, 7.589, 6.351], [9.338, 3.087, 7.511], [9.258, 1.042, 10.444], [5.123, 2.332, 10.352], [1.416, 2.606, 5.175], [7.51, 0.64, 4.612], [4.065, 6.917, 2.343], [6.054, 9.697, 6.522], [10.407, 2.343, 2.367], [10.263, 4.869, 3.393], [8.531, 5.836, 5.838], [6.756, 10.709, 10.064], [7.595, 9.15, 1.58], [9.314, 0.103, 7.372], [2.769, 4.27, 2.806], [2.289, 0.435, 3.831], [4.701, 1.923, 5.213], [1.592, 1.785, 7.803], [5.486, 3.829, 2.854], [4.489, 8.862, 0.228], [0.983, 5.652, 0.022], [7.002, 0.825, 1.866], [1.912, 1.794, 1.515], [5.21, 4.805, 0.514], [9.193, 7.785, 10.853], [9.726, 2.624, 4.78]], "Si": [[9.547, 3.396, 3.336], [8.221, 7.678, 1.222], [2.861, 0.758, 2.327], [1.436, 4.525, 9.957], [2.757, 7.177, 5.873], [5.464, 2.413, 6.659], [3.065, 6.576, 8.653], [0.074, 8.939, 2.0]]}}, "run_times": ["r²SCAN response to a field in our DFT code, 4 runs (99 atoms): 28 to 33 s each on one H100."]}